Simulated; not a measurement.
{"formula": "LaBiO3", "space_group": "P2_1/c", "property": "lattice thermal conductivity", "of": {"temperature_K": 300}, "method": {"name": "harmonic phonons by finite displacements in r²SCAN", "program": "Our DFT code for the forces and phonopy 4.13 for the interpolation, with our own scripts for the force constants and sums", "known_error": "In our tests of r²SCAN, 11 of 136 crystals with a measured structure had an imaginary mode, and in 7 crystals whose lowest mode was at 20i to 73i cm⁻¹, VASP's lay within 9 cm⁻¹ of it."}, "notes": ["Wavevectors q are in the reciprocal axes of the conventional cell.", "The vibrations are calculated without spin–orbit coupling, which can shift them with such heavy atoms.", "The remaining notes are on the crystal's structure and ground state.", "With spin–orbit coupling a gap in r²SCAN is usually too narrow, so it needn't be nearer the real one than the gap without."], "caution": "Some of these results are doubtful; see the notes after them.", "structure": {"cell": {"a": 7.193, "b": 6.224, "c": 7.78, "beta": 100.84}, "sites": [["La", "4e", 0.144, 0.1989, 0.1582], ["Bi", "4e", 0.4033, 0.7362, 0.0553], ["O", "4e", 0.0346, 0.6489, 0.6513], ["O", "4e", 0.3197, 0.1213, 0.4552], ["O", "4e", 0.5188, 0.0578, 0.187]], "relaxed_in": "r²SCAN", "starting_structure": "a calculated one from the Alexandria database"}, "values": {"conductivity_W_per_m_K": null}, "ground_state": {"method": "r²SCAN", "program": "our DFT code", "energy_above_hull_meV_per_atom": 130, "magnetic_order": "none"}, "notes_on_the_results": {"notes": ["No conductivity was calculated, since the Boltzmann equation needs every phonon to be real.", "There are imaginary modes at 1 of the 8 wavevectors that were calculated. The lowest calculated mode is 20i cm⁻¹ at q = (1/2, 1/2, 0). It has 46% of its kinetic energy on O, 37% on Bi and 17% on La. O moves furthest. So the crystal would probably distort at 0 K, unless zero-point motion prevents it. Heat can make such a structure stable, which harmonic phonons can't show.", "The remaining notes are on the crystal's structure and ground state.", "Another structure of this formula, one built by analogy with a form of LaAsO₃, in space group P2_1/m, lies 52 meV per atom below the crystal.", "Without spin–orbit coupling, a wide gap in r²SCAN of an oxide of Bi is typically within about 10% of the measured edge of absorption."]}, "run_times": {"this_property": ["Our DFT code, r²SCAN single point, 141 runs: from 13 s (20 atoms, 96 k-points) to 3.5 min (40 atoms, 48 k-points) on 16 vCPUs, summing to 2.6 h.", "Our DFT code, r²SCAN DFPT permittivity and Born charges with their ground state (20 atoms, 48 k-points, further k-points of its own for the field's response): 38 s on 16 vCPUs (AMD EPYC).", "phonopy, phonon spectrum and thermal properties from given force constants (20 atoms): 5 s on 4 vCPUs (AMD EPYC).", "phonopy, phonon density of states from given force constants (20 atoms): 3 s on 4 vCPUs (AMD EPYC).", "Together these used 42 vCPU-hours."]}}